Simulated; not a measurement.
{"material": "amorphous Hf₉₂Si₈ oxide", "nominal_atomic_percent": {"Hf": 30.67, "O": 66.67, "Si": 2.67}, "how_its_cells_were_made": "The learned potential PET-MAD-S 1.6 cooled 6 melts of about 100 atoms (starting temperature 4100 to 4500 K) at 90 to 99 K/ps, with its pressure corrected to DFT's, to 45% of their starting temperature, and then to 300 K in a few ps. VASP, in r²SCAN+rVV10 without spin, then relaxed each glass's atoms and volume at 0 K. Springs kept the hot anions from pairing. So fast a quench leaves more disorder than a real glass has, and the composition may really crystallise or unmix.", "cell": "Number 1 of 6. One cell's values scatter about the glass's.", "atoms_in_the_cell": {"Hf": 31, "O": 68, "Si": 3}, "structure": {"method": "A learned potential's quench, last relaxed in r²SCAN+rVV10 by our DFT code.", "cubic_cell_side_angstrom": 10.756, "positions_angstrom": {"Hf": [[7.52, 6.21, 10.66], [2.41, 1.66, 4.68], [2.83, 4.05, 7.49], [7.25, 3.36, 2.4], [7.53, 1.27, 8.5], [3.52, 0.83, 7.79], [5.52, 3.26, 9.77], [1.79, 5.39, 4.64], [5.64, 8.24, 1.76], [8.19, 6.72, 3.1], [2.79, 9.6, 10.07], [0.6, 5.99, 9.96], [3.43, 9.27, 4.6], [3.6, 4.5, 2.04], [4.18, 0.91, 1.64], [7.02, 8.67, 5.37], [0.69, 0.11, 2.38], [4.97, 3.5, 4.91], [10.56, 8.54, 4.68], [9.52, 3.44, 10.67], [9.27, 8.66, 8.06], [4.07, 6.07, 9.78], [10.56, 0.43, 9.84], [9.81, 0.76, 5.92], [2.01, 2.66, 10.58], [2.47, 7.76, 1.78], [6.04, 8.75, 8.84], [9.88, 8.38, 0.96], [8.07, 3.78, 5.7], [7.65, 0.05, 0.87], [6.48, 0.61, 3.95]], "O": [[2.61, 2.44, 8.63], [0.46, 6.75, 5.49], [5.69, 2.19, 0.88], [9.04, 6.51, 1.26], [5.62, 7.7, 10.46], [1.28, 9.41, 1.01], [0.06, 2.4, 9.4], [2.9, 3.71, 4.16], [10.52, 10.55, 4.15], [7.86, 7.54, 9.09], [7.42, 3.11, 9.15], [5.9, 10.43, 2.09], [0.86, 2.02, 3.27], [5.92, 5.21, 10.1], [2.58, 7.63, 10.04], [0.87, 1.6, 5.99], [7.71, 4.18, 0.71], [3.86, 9.37, 1.04], [9.33, 0.13, 8.15], [2.96, 2.57, 1.75], [8.01, 4.78, 3.76], [10.62, 6.89, 8.03], [8.67, 1.37, 10.39], [0.22, 4.5, 3.87], [4.7, 7.1, 8.03], [9.23, 5.13, 6.57], [8.32, 2.02, 6.78], [3.42, 0.91, 10.55], [4.22, 9.8, 8.59], [3.04, 0.05, 5.95], [0.76, 4.25, 0.27], [5.37, 9.89, 4.9], [4.51, 4.4, 8.38], [10.28, 9.43, 6.45], [5.78, 7.15, 5.7], [7.33, 9.24, 7.33], [6.61, 6.43, 1.8], [3.67, 4.08, 0.01], [0.71, 6.99, 0.89], [7.77, 8.78, 0.9], [10.2, 9.02, 9.76], [8.7, 7.57, 5.12], [3.21, 7.85, 5.95], [5.32, 4.23, 2.98], [2.65, 0.13, 3.19], [6.76, 2.55, 4.47], [2.36, 5.95, 2.88], [9.43, 2.49, 4.59], [6.25, 4.31, 6.15], [5.41, 1.59, 8.33], [3.67, 2.51, 6.27], [7.7, 1.37, 2.45], [9.69, 10.45, 1.26], [3.7, 5.38, 5.96], [1.62, 8.53, 3.65], [1.6, 10.73, 8.89], [7.96, 10.58, 5.04], [0.84, 1.27, 0.71], [1.06, 4.73, 6.66], [9.44, 5.25, 9.8], [6.94, 8.31, 3.38], [3.92, 6.38, 1.09], [4.16, 8.07, 3.14], [4.59, 1.59, 3.83], [9.55, 3.16, 2.02], [9.75, 8.17, 2.92], [2.2, 5.33, 8.97], [6.79, 10.43, 9.75]], "Si": [[4.39, 6.84, 6.44], [10.39, 3.08, 3.41], [10.62, 5.86, 6.75]]}}, "density": {"method": "The volume that VASP's r²SCAN+rVV10 gave after the learned potential's quench.", "known_error": "It was 4% from the measured density (root mean square) in 45 oxide glasses and dense films.", "g_per_cm3": 8.95}, "thermal_conductivity": {"method": "Calculated by the harmonic theory of Allen and Feldman, in r²SCAN+rVV10 without spin, by our plane-wave PAW DFT code. That relaxed the cell's atoms again at its volume, to 0.003 eV/Å, and found its force constants by perturbation theory, at 500 eV and Γ. They were interpolated to 4×4×4 wavevectors, with the long-ranged forces of the Born charges. A mode's diffusivity sums its couplings to the others by the heat flux, and we gave that sum's delta function a Gaussian's standard deviation of 1.2 meV, which is four spacings of the lower half of the modes. The modes have Bose–Einstein statistics, and the structure is frozen at every temperature. Anharmonicity, the long free paths of sound waves, any electrons' heat and a film's interfaces are left out.", "known_error": "It usually reads low, and it failed its check on films. For about 55 bulk oxide glasses at room temperature, it gave a median 0.8 of the measured value, and 0.65 to 1.1 for eight in ten. About a quarter of those were measured as diffusivities, which we multiplied by our own heat capacities. For 19 oxide and nitride films the median was 0.8 too, but that range was 0.5 to 1.6, and it predicted the changes between one laboratory's films no better than assuming none. In–Zn and In–Ga–Zn oxides read 0.45 to 0.75, and no oxide of Hf or Zr could be checked. Other temperatures are nearly unchecked, and the cold values can be much lower still, as Si₃N₄'s was at 100 K.", "cautions": ["Some of these results are doubtful; see the notes after them."], "at_300_k_w_per_m_k": 0.822, "along_x_y_and_z_at_300_k_w_per_m_k": [0.815, 0.827, 0.823], "by_temperature_w_per_m_k": {"100 K": 0.396, "150 K": 0.549, "200 K": 0.668, "250 K": 0.757, "300 K": 0.822, "400 K": 0.903, "500 K": 0.949, "600 K": 0.977}, "notes_on_the_results": {"cautions": ["In this cell, some interpolated modes away from Γ are imaginary, and are left out."]}}, "dielectric_response": {"method": "Perturbation theory in r²SCAN+rVV10 by our DFT code, on a shifted 2×2×2 mesh, with the ions' part from the harmonic modes at Γ. One soft mode can dominate that part in a cell.", "known_error": "These weren't themselves checked against measurements. In 356 oxide cells both constants were a median 2% above those of a method in VASP, whose static constant erred by about 25% against measured oxides. That one was 1.6 to 1.8 times too high for five of nine films with much La or Zr, and only 0.4 to 0.6 of the four highest measured constants, those of Nb₂O₅, SrTa₂O₆, LaLuO₃ and a bismuth borate.", "electronic_dielectric_constant": 4.22, "static_dielectric_constant": 20.4, "mean_born_charges_e": {"Hf": 4.96, "O": -2.43, "Si": 3.76}}, "run_times": ["r²SCAN+rVV10 relaxation, perturbation theory with a field and Allen–Feldman sums in our DFT code (102 atoms): 938 s on 16 vCPUs (AMD EPYC)."]}